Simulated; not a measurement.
{"formula": "Sr2InSbO6", "space_group": "P2_1/c", "property": "effective masses", "method": {"name": "r²SCAN without spin–orbit coupling or phonons, as the bare bands' conductivity masses, averaged over each edge's carriers at 300 K", "program": "The DFT code and BoltzTraP2 26.3.1", "known_error": "In our tests against HSE06 with spin–orbit coupling, r²SCAN's mean masses were 8% off for the electrons of 12 semiconductors and 13% off for the holes of nine, which were mostly too light."}, "notes": ["A carrier's mass is the harmonic mean over directions.", "The distance to the next band is the least at one k-point, among the states within 0.1 eV of the edge.", "Coordinates of k are in the reciprocal axes of the conventional cell.", "The remaining notes are on the crystal's structure and ground state.", "The gap in r²SCAN is typically 20 to 30% too narrow, by our tests."], "caution": "The crystal's structure or ground state is in some doubt; see the notes after the results.", "values": {"electron_mass_mₑ": 0.38, "electron_masses_by_direction_mₑ": {"along b": 0.35, "at 6° from the normal to the ab plane": 0.39, "at 6° from a": 0.41}, "electron_density_of_states_mass_mₑ": 0.38, "effective_density_of_conduction_states_at_300_K_per_cm3": 5.8e+18, "conduction_bottom_at": "Γ", "distance_to_the_next_conduction_band_eV": 2.72, "hole_mass_mₑ": 2.4, "hole_masses_by_direction_mₑ": {"at 7° from [10−1]": 2.2, "at 26° from the normal to the bc plane": 2.3, "along b": 2.6}, "hole_density_of_states_mass_mₑ": 4.0, "effective_density_of_valence_states_at_300_K_per_cm3": 2e+20, "valence_top_at": "zone-boundary point k = (0.5, 0.5, −0.5)", "distance_to_the_next_valence_band_eV": 0.0}, "structure": {"cell": {"a": 5.736, "b": 5.754, "c": 9.925, "beta": 125.2}, "sites": [["Sr", "4e", 0.2563, 0.0298, 0.75], ["In", "2a", 0, 0, 0], ["Sb", "2d", 0.5, 0, 0.5], ["O", "4e", 0.1901, 0.016, 0.2604], ["O", "4e", 0.2628, 0.7064, 0.0362], ["O", "4e", 0.3338, 0.2258, 0.038]], "relaxed_in": "r²SCAN", "starting_structure": "a calculated one from the Materials Project"}, "ground_state": {"method": "r²SCAN", "program": "dft", "energy_above_hull_meV_per_atom": 0, "magnetic_order": "none"}, "notes_on_the_results": {"notes": ["Two bands meet at the valence top.", "The remaining notes are on the crystal's structure and ground state.", "Learned potentials relaxed some other structures of this formula and put them higher, and DFT didn't calculate them, so one may still be lower."]}, "run_times": {"this_property": ["r²SCAN single point with band energies, 6 runs (20 atoms, 36 k-points): from 8 s (bands at 63 k-points) to 21 s (bands at 320 k-points) on 16 vCPUs (AMD EPYC), summing to 88 s.", "BoltzTraP2, band interpolation and Boltzmann transport (20 atoms, 8 bands, 673 irreducible k-points): 31 s on 4 vCPUs (AMD EPYC).", "Together these used 26 vCPU-minutes."]}}